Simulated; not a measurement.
{"material": "amorphous SiO₂/largely crystalline HfO₂ with an oxide layer of 75% Ba and 25% Tb", "family": "dipole layers between amorphous silica and largely crystalline hafnia", "design": {"dopant": "Tb", "codopant": "Ba", "share": 75}, "added_cations_1e14_per_cm2": {"Ba": 5.44, "Tb": 1.81}, "method": "Learned potentials made this structure. NEP89 quenched the two films, and PET-MAD relaxed them, and then, with every mass set to 25 u, melted the middle of the stack at 5000 K, held it at 3200 K for 4.5 ps, cooled it to 1400 K in 9 ps and then to 100 K, and relaxed it. r²SCAN in our DFT code at 500 eV (PAW, Γ point, dipole correction) then relaxed it for up to 12 steps, towards 0.12 eV/Å. Atoms tagged 0 stayed where the potentials put them, and those tagged 2 moved as one body. The undoped stacks' and crystalline oxides' values were calculated beforehand in our DFT code, with the same PAW files. A threshold shift is the vacuum step of a blank, which is the same stack with a layer of HfO₂, less this stack's. The learned potential is poor for open 4f shells, so it melted Y in place of Tb, and only the DFT relaxation tells the two apart. There Tb is trivalent, with its 4f electrons held in the core, so their levels are left out of the gap.", "check_against_measurements": "This method missed its check: for six elements, differences between mean shifts were 0.32 V off, where 0.25 was allowed and predicting no change gives 0.44. That supports a large change's direction, and not its size. The other quantities are unchecked. No measured shift was compared for Ba. No measured shift was compared for Tb.", "limits": "There is no silicon channel, gate metal or fixed charge, and the layer was put at the interface by hand. The potentials have no explicit long-range electrostatics. PET-MAD's energies favour large dipoles more than r²SCAN's do, so it probably exaggerates differences between layers. The slab's free faces can set its gap. The melt's height is fixed by an assumed volume for each oxide, which the added thickness mostly repeats.", "note": "This is one small glass. Its step scatters from glass to glass by 0.6 to 1.2 V, depending on the layer, so only the mean of many is a prediction. A state's shares are as our DFT code divides it among the atoms, and another division would give other shares.", "caution": "Some of these results are doubtful; see the notes after them.", "zero_of_the_shifts": "The blank only adds HfO₂ to HfO₂, which should shift nothing, yet its vacuum step lies 0.26 ± 0.05 V from that of the stack with no layer, for an unknown cause. So the zero of these shifts is unsure by about that much, and those from the blank were mostly more negative than the measured ones.", "threshold_shift_of_all_cells_V": {"mean": -1.059, "standard_error": 0.084, "cells": 127, "mean_from_the_stack_with_no_layer": -0.798}, "r2SCAN": {"vacuum_step_hafnia_less_silica_eV": -0.591, "slab_gap_eV": 4.226, "highest_filled_state_shares": {"Si": 0.0, "O": 0.95, "Hf": 0.04, "Tb": 0.0, "Ba": 0.0}, "lowest_empty_state_shares": {"Si": 0.01, "O": 0.46, "Hf": 0.48, "Tb": 0.0, "Ba": 0.04}, "threshold_shift_V": -0.827, "largest_force_left_eV_per_angstrom": 0.104, "dopants": {"Ba": {"effective_coordination_number": 5.74, "oxygen_bond_angstrom": 2.776, "share_of_its_oxygens_on_Si": 0.27, "share_of_its_oxygens_on_Hf": 0.79}, "Tb": {"effective_coordination_number": 6.12, "oxygen_bond_angstrom": 2.3, "share_of_its_oxygens_on_Si": 0.3, "share_of_its_oxygens_on_Hf": 0.8}}, "Si_O_Si_bridges": 44, "oxygens_on_one_Si": 8, "O_O_bonds": 0}, "structure_from_the_learned_potentials": {"cell_angstrom": [10.5, 10.5, 30.0], "elements": "Si O O Si Si Si Si O O Si Si O Si O O O O O O Si O O Si O O O O Si O Si O Si O O O O O O Si O O O Si O Si O Si Si O Si O Si Si O O Si O O O O O O O Si O Si O O O O O O O O O Hf Hf Hf O O O Hf O Hf O Hf O Hf Hf Hf O O O Hf O O Hf Hf O O Hf Hf O O O Hf O O Hf O O Hf O O O O O Hf Hf O O Hf O O Hf O O Hf Hf O O O O O O O O O O O Hf O O O Tb O O Ba O Ba O O Ba Tb O Ba O O Ba O Ba", "tags": "00011000001101010111011001100101111101110100111110001101111001001010101012121222221222212211211211212121112211121121212211221222211121121121112211111111111111111", "positions_angstrom": [[0.76, 0.581, 6.091], [4.452, 4.374, 8.257], [8.65, 3.185, 6.98], [3.032, 1.463, 14.162], [10.099, 5.363, 10.418], [4.683, 7.5, 6.791], [5.706, 1.906, 6.184], [0.191, 9.733, 6.798], [2.17, 0.05, 5.439], [8.631, 1.666, 6.391], [6.345, 6.944, 10.738], [4.737, 7.22, 10.577], [9.533, 9.768, 7.94], [2.752, 5.343, 13.332], [4.379, 6.017, 6.178], [0.884, 4.771, 11.26], [1.183, 1.844, 7.016], [1.516, 1.261, 10.658], [9.004, 5.636, 11.59], [8.006, 1.581, 11.894], [5.341, 3.475, 5.919], [5.583, 9.948, 9.427], [6.698, 4.285, 12.523], [3.704, 10.429, 7.694], [3.813, 7.754, 8.147], [4.988, 9.871, 12.122], [0.029, 6.942, 10.022], [9.352, 4.511, 7.584], [2.787, 3.875, 6.28], [1.31, 5.489, 12.696], [4.206, 8.718, 5.8], [9.057, 5.698, 13.247], [10.265, 10.148, 9.326], [0.048, 5.11, 13.689], [7.377, 3.085, 11.611], [7.216, 0.486, 11.032], [7.197, 1.58, 5.641], [6.919, 8.373, 11.238], [3.245, 4.276, 9.397], [7.872, 4.624, 13.652], [8.646, 0.603, 7.634], [3.377, 3.541, 10.832], [1.56, 3.396, 7.228], [2.054, 3.38, 8.773], [3.441, 7.278, 9.616], [1.986, 0.23, 14.474], [0.903, 7.946, 10.996], [2.967, 1.946, 11.024], [2.341, 8.263, 10.298], [7.62, 7.162, 7.939], [9.89, 1.242, 5.398], [4.726, 0.668, 8.724], [6.085, 9.826, 10.999], [3.22, 1.626, 12.558], [8.622, 8.436, 7.936], [0.183, 0.354, 10.718], [7.112, 6.614, 9.368], [3.986, 1.343, 9.945], [5.456, 3.796, 13.415], [9.582, 4.357, 9.18], [0.354, 4.46, 6.949], [0.361, 9.408, 11.563], [4.675, 0.869, 5.464], [4.265, 4.461, 6.633], [9.572, 1.303, 11.426], [3.661, 10.243, 6.069], [2.786, 5.808, 9.611], [8.454, 5.859, 7.355], [1.182, 7.137, 12.39], [5.608, 1.663, 7.801], [6.345, 5.662, 11.724], [6.298, 7.531, 7.052], [7.364, 6.928, 20.076], [6.555, 1.601, 24.6], [2.408, 0.889, 17.399], [5.117, 1.6, 23.074], [9.402, 10.493, 20.412], [10.373, 5.095, 23.07], [6.229, 10.349, 22.787], [9.0, 5.094, 24.538], [3.704, 6.855, 22.594], [10.367, 1.599, 23.071], [6.43, 0.678, 16.469], [5.115, 8.601, 23.08], [3.702, 10.353, 22.592], [7.702, 10.348, 24.172], [8.962, 3.34, 22.586], [3.636, 6.915, 17.237], [7.705, 6.848, 24.172], [7.706, 3.345, 24.17], [10.446, 1.625, 20.971], [9.608, 7.27, 18.406], [3.744, 8.605, 24.552], [3.827, 4.602, 15.022], [9.524, 2.658, 18.563], [8.955, 6.85, 22.587], [6.202, 0.129, 20.083], [9.51, 9.105, 17.468], [1.303, 8.6, 24.599], [10.118, 5.024, 20.801], [2.452, 6.85, 24.176], [9.027, 3.193, 20.409], [6.238, 3.348, 22.779], [4.091, 3.345, 19.013], [5.267, 8.806, 20.862], [5.666, 3.287, 20.175], [0.989, 3.347, 22.779], [6.561, 5.096, 24.6], [5.912, 9.278, 16.966], [0.389, 8.977, 16.028], [6.285, 1.882, 18.735], [2.454, 3.348, 24.173], [7.728, 8.593, 16.445], [3.569, 6.553, 19.235], [0.982, 6.85, 22.786], [5.108, 5.135, 20.951], [0.98, 10.351, 22.785], [9.243, 6.848, 20.281], [2.45, 10.351, 24.176], [8.996, 8.6, 24.542], [7.943, 3.094, 16.184], [5.405, 6.974, 20.038], [3.745, 1.6, 24.548], [3.711, 3.346, 22.59], [8.009, 1.724, 17.527], [6.23, 6.851, 22.788], [1.309, 5.097, 24.599], [10.366, 8.6, 23.072], [5.122, 5.097, 23.075], [7.847, 1.412, 20.684], [0.092, 10.096, 18.885], [10.081, 8.591, 20.976], [8.952, 10.35, 22.585], [4.959, 10.175, 18.549], [5.062, 1.516, 20.995], [6.556, 8.599, 24.602], [2.344, 8.329, 17.723], [2.683, 5.263, 16.554], [1.303, 1.603, 24.6], [7.436, 4.128, 19.775], [2.216, 9.781, 16.332], [7.887, 9.945, 19.018], [3.749, 5.099, 24.544], [8.996, 1.594, 24.545], [6.371, 2.185, 14.77], [9.256, 0.524, 16.59], [5.104, 3.52, 16.126], [9.311, 9.519, 14.04], [4.148, 8.893, 15.99], [2.496, 9.685, 19.968], [2.508, 2.886, 14.776], [5.591, 7.408, 17.965], [0.487, 2.782, 16.316], [4.436, 1.86, 17.396], [4.404, 1.119, 14.927], [7.323, 5.838, 16.315], [8.723, 7.05, 13.975], [7.911, 1.272, 13.463], [2.407, 4.635, 20.354], [4.794, 6.334, 15.415], [3.906, 8.115, 13.364]]}, "structure_after_r2SCAN": {"cell_angstrom": [10.5, 10.5, 30.0], "elements": "Si O O Si Si Si Si O O Si Si O Si O O O O O O Si O O Si O O O O Si O Si O Si O O O O O O Si O O O Si O Si O Si Si O Si O Si Si O O Si O O O O O O O Si O Si O O O O O O O O O Hf Hf Hf O O O Hf O Hf O Hf O Hf Hf Hf O O O Hf O O Hf Hf O O Hf Hf O O O Hf O O Hf O O Hf O O O O O Hf Hf O O Hf O O Hf O O Hf Hf O O O O O O O O O O O Hf O O O Tb O O Ba O Ba O O Ba Tb O Ba O O Ba O Ba", "tags": "00011000001101010111011001100101111101110100111110001101111001001010101012121222221222212211211211212121112211121121212211221222211121121121112211111111111111111", "positions_angstrom": [[0.76, 0.581, 6.091], [4.452, 4.374, 8.257], [8.65, 3.185, 6.98], [3.048, 1.336, 14.138], [10.088, 5.352, 10.418], [4.683, 7.5, 6.791], [5.706, 1.906, 6.184], [0.191, 9.733, 6.798], [2.17, 0.05, 5.439], [8.631, 1.666, 6.391], [6.324, 6.887, 10.726], [4.717, 7.177, 10.569], [9.533, 9.768, 7.94], [2.691, 5.28, 13.353], [4.379, 6.017, 6.178], [0.864, 4.755, 11.259], [1.183, 1.844, 7.016], [1.531, 1.235, 10.644], [8.966, 5.591, 11.566], [8.018, 1.526, 11.853], [5.341, 3.475, 5.919], [5.574, 9.938, 9.42], [6.65, 4.193, 12.475], [3.704, 10.429, 7.694], [3.813, 7.754, 8.147], [4.993, 9.828, 12.116], [0.007, 6.936, 10.035], [9.352, 4.511, 7.584], [2.787, 3.875, 6.28], [1.262, 5.464, 12.704], [4.206, 8.718, 5.8], [8.986, 5.62, 13.22], [10.282, 10.133, 9.312], [-0.012, 5.083, 13.673], [7.325, 2.998, 11.556], [7.254, 0.394, 11.014], [7.197, 1.58, 5.641], [6.898, 8.311, 11.23], [3.243, 4.271, 9.399], [7.835, 4.504, 13.6], [8.646, 0.603, 7.634], [3.375, 3.535, 10.833], [1.56, 3.396, 7.228], [2.054, 3.38, 8.773], [3.423, 7.264, 9.609], [2.041, 0.063, 14.411], [0.891, 7.932, 11.007], [2.972, 1.934, 11.021], [2.327, 8.244, 10.299], [7.62, 7.162, 7.939], [9.89, 1.242, 5.398], [4.726, 0.668, 8.724], [6.084, 9.775, 10.989], [3.224, 1.582, 12.543], [8.622, 8.436, 7.936], [0.194, 0.34, 10.706], [7.09, 6.589, 9.349], [3.998, 1.358, 9.936], [5.41, 3.714, 13.37], [9.582, 4.357, 9.18], [0.354, 4.46, 6.949], [0.344, 9.394, 11.556], [4.675, 0.869, 5.464], [4.265, 4.461, 6.633], [9.581, 1.318, 11.358], [3.661, 10.243, 6.069], [2.761, 5.799, 9.587], [8.454, 5.859, 7.355], [1.163, 7.115, 12.398], [5.608, 1.663, 7.801], [6.316, 5.582, 11.68], [6.298, 7.531, 7.052], [7.34, 6.772, 20.042], [6.515, 1.429, 24.569], [2.367, 0.732, 17.334], [5.077, 1.428, 23.043], [9.365, 10.32, 20.379], [10.333, 4.924, 23.039], [6.19, 10.177, 22.756], [8.96, 4.922, 24.507], [3.664, 6.684, 22.563], [10.327, 1.428, 23.04], [6.408, 0.546, 16.436], [5.075, 8.43, 23.048], [3.662, 10.181, 22.56], [7.663, 10.177, 24.141], [8.922, 3.168, 22.555], [3.608, 6.771, 17.227], [7.665, 6.676, 24.141], [7.666, 3.173, 24.139], [10.411, 1.446, 20.942], [9.585, 7.11, 18.38], [3.704, 8.433, 24.521], [3.792, 4.484, 15.004], [9.513, 2.492, 18.538], [8.916, 6.678, 22.556], [6.167, -0.028, 20.057], [9.476, 8.942, 17.445], [1.263, 8.428, 24.568], [10.098, 4.852, 20.766], [2.413, 6.678, 24.145], [9.013, 3.027, 20.382], [6.198, 3.176, 22.748], [4.055, 3.177, 18.992], [5.236, 8.64, 20.825], [5.637, 3.12, 20.149], [0.949, 3.176, 22.748], [6.521, 4.924, 24.568], [5.89, 9.142, 16.952], [0.348, 8.828, 15.99], [6.253, 1.729, 18.71], [2.414, 3.176, 24.142], [7.699, 8.449, 16.404], [3.55, 6.378, 19.198], [0.942, 6.678, 22.755], [5.084, 4.969, 20.917], [0.94, 10.179, 22.754], [9.217, 6.676, 20.256], [2.41, 10.179, 24.145], [8.956, 8.428, 24.511], [7.941, 2.952, 16.178], [5.386, 6.813, 20.011], [3.706, 1.428, 24.517], [3.671, 3.174, 22.559], [7.978, 1.57, 17.515], [6.19, 6.679, 22.757], [1.269, 4.925, 24.568], [10.327, 8.429, 23.041], [5.082, 4.925, 23.044], [7.817, 1.25, 20.644], [0.054, 9.934, 18.852], [10.05, 8.414, 20.941], [8.912, 10.179, 22.554], [4.92, 10.039, 18.517], [5.029, 1.348, 20.965], [6.516, 8.427, 24.571], [2.326, 8.192, 17.691], [2.658, 5.12, 16.536], [1.263, 1.431, 24.569], [7.416, 3.957, 19.767], [2.18, 9.622, 16.284], [7.843, 9.78, 18.977], [3.709, 4.927, 24.513], [8.956, 1.423, 24.514], [6.389, 2.098, 14.738], [9.223, 0.373, 16.559], [5.104, 3.429, 16.095], [9.225, 9.408, 14.048], [4.142, 8.784, 15.964], [2.482, 9.587, 19.939], [2.504, 2.737, 14.786], [5.57, 7.268, 17.944], [0.43, 2.582, 16.293], [4.414, 1.718, 17.34], [4.433, 1.016, 14.879], [7.26, 5.704, 16.279], [8.587, 6.952, 13.948], [7.961, 1.211, 13.42], [2.392, 4.478, 20.372], [4.756, 6.218, 15.374], [3.923, 8.026, 13.361]]}, "notes_on_the_results": {"known_limit": "Where our DFT code holds a lanthanide's 4f shell in the core, it uses pslibrary's PAW files with an added f projector. That projector was set by agreement with VASP, so a repeat in VASP isn't wholly independent. "}, "run_times": ["melt and quench of 2 cells with the learned potential PET-MAD, 64 runs (161 atoms): 2,252 to 5,806 s each on 4 vCPUs (AMD EPYC, Intel Xeon).", "r²SCAN relaxation in our DFT code, 127 runs (161 atoms): 147 to 1,047 s each on 16 vCPUs (AMD EPYC, Intel Xeon).", "HSE06 single point in our DFT code, 4 runs (161 atoms): 501 to 868 s each on 16 vCPUs (AMD EPYC, Intel Xeon)."]}